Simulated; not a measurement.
{"formula": "Am6ZrO12", "space_group": "R-3", "property": "band gap", "method": {"name": "HSE06, without phonons or spin–orbit coupling", "program": "Our DFT code, with its own PAW data", "known_error": "We have no test on such magnets, and in our tests on four magnetic dioxides of actinides HSE06 missed the measured gap by 0.3 eV on average."}, "notes": ["With americium this gap may depend on the code: in our one test, of its diiodide, VASP's was 0.4 eV narrower than our DFT code's.", "HSE06 with spin–orbit coupling isn't set up here for magnets.", "Spin–orbit coupling, which is left out, splits a partly filled f shell, and may change this gap markedly.", "The remaining notes are on the crystal's structure and ground state.", "Nearly all the compounds of Am from which the hull is built are copies of like elements' compounds, so a missing competing phase is likelier than usual.", "A partly filled 5f shell has several states in r²SCAN, and a calculation can end in one that is up to 0.1 eV per atom above the lowest, with another gap and another ranking of the magnetic orders. In our tests against measurement, r²SCAN bound trivalent americium too weakly, by about 0.8 eV for each Am atom, and tetravalent by 0.4. So it can make americium divalent where it really isn't.", "r²SCAN can give a metal moments that are too large, or that the real one lacks, and can choose the wrong order."], "caution": "The crystal's structure or ground state is in some doubt; see the notes after the results.", "structure": {"cell": {"a": 10.035, "c": 9.548}, "sites": [["Am", "18f", 0.0489, 0.2572, 0.6555], ["Zr", "3a", 0, 0, 0], ["O", "18f", 0.0336, 0.2246, 0.401], ["O", "18f", 0.0403, 0.2007, 0.8917]], "relaxed_in": "r²SCAN", "starting_structure": "a guess, made by putting other elements into another crystal's structure, with its cell estimated from like compounds, by learned potentials and a fit to DFT's volumes"}, "values": {"band_gap_eV": 0.22, "gap_type": null, "least_direct_gap_eV": null, "band_gap_with_spin_orbit_eV": null}, "ground_state": {"method": "r²SCAN", "program": "our DFT code", "energy_above_hull_meV_per_atom": 0, "band_gap_eV": 0.0, "band_gap_with_spin_orbit_eV": 0.0, "magnetic_order": "ferromagnetic"}, "notes_on_the_results": {"notes": ["By itself the majority spin has a gap of 0.22 eV, and the minority spin one of 5.43.", "The band edges were sought over the whole zone, but the least direct gap wasn't.", "HSE06's state is the lowest that our DFT code found in a search among other orbitals, spin states and valences, in the ground state's cell and magnetic order.", "It lies 1.4 meV per atom below the state that HSE06 reaches without a search, which has no gap.", "So the result hangs on a very small difference in energy.", "Atoms of Am whose moments are alike in size in r²SCAN, at about 5.12 μB, have from 5.19 to 5.48 μB in it.", "Its electrons have less symmetry than the structure, which wasn't relaxed in that state.", "A distortion would probably widen the gap.", "The search can miss a lower state, and doesn't try orders of the charges or orbitals that need a larger cell.", "The gap is from a k-mesh of 64 points, and changes by under 1% on one of 216.", "The remaining notes are on the crystal's structure and ground state.", "The ground state's moments on americium are the spins alone, without the orbital moments that spin–orbit coupling brings. The real moments on americium, and their order, may be quite different, or they may vanish.", "r²SCAN puts the filled 5f levels of americium too high and the empty ones too low, which can close a gap, and then makes its magnetic order unreliable. Such salts are usually insulators, so the real crystal may well have a gap."]}, "run_times": {"this_property": ["Our DFT code, HSE06 single point (19 atoms, 4×4×4 k-mesh, spin-polarised): 2.7 min on 16 vCPUs (Intel Xeon).", "Our DFT code, HSE06 search for a lower state of the electrons (19 atoms, 4×4×4 k-mesh, spin-polarised): 18 min on 16 vCPUs (Intel Xeon).", "Our DFT code, HSE06 single point with a search for the band edges (19 atoms, 4×4×4 k-mesh, spin-polarised): 3.6 min on 16 vCPUs (Intel Xeon).", "Our DFT code, HSE06 single point with a search for the band edges, on a denser k-mesh (19 atoms, 6×6×6 k-mesh, spin-polarised): 18 min on 16 vCPUs (Intel Xeon).", "Together these used 11 vCPU-hours."]}}